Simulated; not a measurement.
{"formula": "MgWO4", "space_group": "P2/c", "property": "an insulator's band gap by Slater's half-occupation idea, a semilocal stand-in for GW", "method": {"name": "the DFT-1/2 method, starting from the crystal as relaxed in r²SCAN", "program": "VASP 6.6.1; Quantum ESPRESSO 7.5 for the free atoms' tabulated potentials", "run_in": "PBEsol-1/2", "in_general": "Ferreira, Marques and Teles's method (2008) adds to PBEsol the change in an atom's potential on losing half an electron, cut off to give the widest gap. It is self-consistent, without spin–orbit coupling. Against Tran and Blaha's measured gaps (2017), ours average 0.3 eV too wide for 32 semiconductors (at worst 1.0), and too narrow for five wide-gap oxides (0.5), seven wide-gap halides (1.0), and copper(I) oxide and halides (0.9). Quantum ESPRESSO's atomic code gives that change in the potential, and VASP the levels. Our own scripts trim the change, add it to the PAW data, choose the shells and radii, and find the band edges.", "caveats": ["Its base functional and its rule for d shells were kept here partly because the alternatives overshot measured gaps further, and this crystal may have been among those compared."]}, "structure": {"cell": {"a": 4.685, "b": 5.687, "c": 4.923, "beta": 90.5}, "sites": [["Mg", "2e", 0, 0.1712, 0.25], ["W", "2f", 0.5, 0.6827, 0.25], ["O", "4g", 0.243, 0.1229, 0.5995], ["O", "4g", 0.284, 0.3925, 0.0634]], "relaxed_in": "r²SCAN", "starting_structure": "a measured one from the Crystallography Open Database"}, "values": {"band_gap_in_PBEsol-1/2_in_eV": 4.92, "excess_of_the_least_direct_gap_over_the_band_gap_in_PBEsol-1/2_in_eV": 0.13}, "notes_on_the_results": {"notes": ["Band gap in PBEsol-1/2, by VASP, on the structure that r²SCAN gave: 4.92 eV, indirect, from a point near k = (0.29, 0.03, −0.28) to the zone-boundary point k = (0, 0.5, 0). The least direct gap is 5.05 eV, at the zone-boundary point k = (0, 0.5, 0). Here k is in the reciprocal axes of the conventional cell.", "In plain PBEsol, the valence top's projection on the atoms' orbitals is 98% O p. Half an electron was taken from O 2p.", "The radius was scanned on a coarser k-mesh, where plain PBEsol gives a gap of 3.38 eV. With O 2p's potential cut off at 1.24, 1.45 and 1.70 Å, the gap is 4.83, 4.91 and 4.48 eV, so 1.37 Å was taken, at the peak of a curve through those.", "With the correction, the projection is 98% O p at the valence top, and 81% W d and 13% O p at the conduction bottom.", "Band gap in r²SCAN itself, by our DFT code in the ground state: 3.80 eV, indirect, from the zone-boundary point k = (0.5, 0, 0) to the zone-boundary point k = (0, 0.5, 0)."]}, "run_times": {"this_calculation": ["VASP, PBEsol-1/2 ground state and band-edge search, with the coarser runs that choose the correction (12 atoms, 72 k-points): 3.0 min on 16 vCPUs (AMD EPYC)."]}}